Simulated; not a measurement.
{"formula": "Ca3Al2Si3O12", "space_group": "Ia-3d", "property": "point defect", "of": {"defect": "Ca vacancy"}, "method": {"name": "DD-RSH-CAM supercell at one k-point, with the atoms held where r²SCAN left them after a search in PBEsol, and corrected for its size", "program": "VASP 6.6.1, with our DFT code for the band gap and the permittivities, and pydefect 0.10.1 for the correction"}, "notes": ["At a charge of 0 or above, the vacancy's holes can bond the anions around it in many ways. So further starting structures brought those anions together, or moved one towards the empty site. The most promising new structures, if any, were also relaxed in r²SCAN, and count where it finds them clearly lower. A still lower one isn't ruled out.", "Only the nearest neighbours are listed, so longer bonds may be left out.", "In our tests on nine oxides of Zn, Cd or main-group metals, DD-RSH-CAM's gap was always wider than the measured one, by 0.7 eV on average. So this gap may be too wide, and levels may lie nearer one edge or both than is given.", "The remaining notes are on the crystal's structure and ground state.", "The gap in r²SCAN is typically 20 to 30% too narrow, by our tests."], "caution": "Some of these results are doubtful; see the notes after them.", "values": {"host_band_gap_eV": 9.18, "stable_charges": null, "transition_levels": [{"charges": "+2/0", "above_valence_band_eV": null, "below_conduction_band_eV": null}, {"charges": "0/-1", "above_valence_band_eV": 2.33, "below_conduction_band_eV": 6.85}, {"charges": "-1/-2", "above_valence_band_eV": 3.22, "below_conduction_band_eV": 5.96}]}, "structure": {"cell": {"a": 11.846}, "sites": [["Ca", "24c", 0.125, 0, 0.25], ["Al", "16a", 0, 0, 0], ["Si", "24d", 0.375, 0, 0.25], ["O", "96h", 0.0383, 0.0451, 0.6512]], "relaxed_in": "r²SCAN", "starting_structure": "a measured one from the Crystallography Open Database"}, "ground_state": {"method": "r²SCAN", "program": "our DFT code", "energy_above_hull_meV_per_atom": 0, "magnetic_order": "none"}, "notes_on_the_results": {"notes": ["Charges from +2 to −2 were calculated, in a supercell of 80 atoms whose images lie 10.3 Å apart. There, at one mean-value k-point, away from Γ, VASP relaxed 40 defect structures with PBEsol, and then, with r²SCAN, the best at each charge that the defect held. A relaxation stops, often at its first step in the second functional, once it is predicted to gain under 4 meV more in the first or 8 meV in the second, and that gain is counted. One that runs out of steps may have up to 50 meV left. The size correction (after Kumagai and Oba) uses a static permittivity of 8.6.", "VASP then ran DD-RSH-CAM on three of the defect's structures and on the perfect cell, with the atoms held. Those are the states that were stable in r²SCAN or might become so. The valence-band top is the perfect cell's highest level, moved by r²SCAN's step from its k-point to the true top, and the gap of 9.2 eV is DD-RSH-CAM's by our DFT code. DD-RSH-CAM's share of exact exchange falls from 100% at short range to 33% at long range, which is the inverse of the crystal's electronic permittivity, and is half way between at 0.3 Å.", "A hybrid can put a charge's structures and spins in another order than r²SCAN does, and tends to favour bonds between anions. So any other one that r²SCAN had relaxed was to be repeated too, if by r²SCAN's differences of energy it would come within 0.2 eV of being stable in DD-RSH-CAM, within 0.5 eV at a charge that DD-RSH-CAM hadn't yet run, or within 0.8 eV where it has more such bonds than r²SCAN's choice. That added seven runs, at a charge of +2 and 0. By those, the charges of +2 and 0 come out stable too. Three further states at a charge of +1 were left out, since r²SCAN holds their carriers only loosely. One of them is probably stable all the same.", "As the Fermi level rises through the gap, the defect's charge seems to go from +2 to 0, then −1, then −2. (+2/0) isn't settled: at a charge of +1, its electron might trap itself in so polar a crystal, and no distortion that would trap it was calculated. Whatever that state's energy, the charges +2 and 0 cross 1.76 eV above the valence-band top and 7.42 eV below the conduction-band bottom. The charge of 0 may not be stable at all, since the state at a charge of +1 may lie lower. (0/−1) lies 2.33 eV above the valence-band top and 6.85 eV below the conduction-band bottom. (−1/−2) lies 3.22 eV above the valence-band top and 5.96 eV below the conduction-band bottom.", "Counting from the valence-band top, the study from r²SCAN's energies, in HSE06's gap of 7.1 eV, has (0/−1) not settled; (−1/−2) at 2.47 eV. That puts (−1/−2) 4.59 eV below HSE06's conduction-band bottom. That study's energy at a charge of −1 isn't plain r²SCAN's, whose self-interaction tends to spread a carrier. The trapped hole's energy is taken from its orbital, as calculated in the same structure without that carrier.", "At a charge of −2, its 8 nearest O (at first 2.32 to 2.49 Å away) move about 0.05 Å outwards. At a charge of −1, with one unpaired electron and 80% of the atoms' spin on one O, its 8 nearest O (at first 2.32 to 2.49 Å away) move about 0.05 Å outwards. At a charge of 0, its 8 nearest O (at first 2.32 to 2.49 Å away) move by up to 0.1 Å outwards and 0.2 Å inwards, and two O have formed a bond of 1.50 Å. At a charge of +2, one O atom nearby moves 2.2 Å, into the empty site, and then has 2 O at 1.52 Å.", "At a charge of +2, DD-RSH-CAM leaves a force of 2.6 eV/Å, net of any in the perfect cell, on an atom, so that state might gain up to some tenths of an eV by relaxing. With self-interaction taken out, the study in r²SCAN traps a hole 2.47 eV from the valence-band top, at a charge of −1. Methods can differ by half an eV or more on such a carrier, even on one structure."], "on_the_method": {"known_error": "This sort of defect wasn't checked systematically, but donors' levels deeper than 0.1 eV were 0.4 eV from measured ones on average, and anion vacancies' 0.2 eV."}}, "run_times": {"this_property": ["Our DFT code, r²SCAN DFPT permittivity and Born charges with their ground state (80 atoms, 3×3×3 k-mesh, further k-points of its own for the field's response): 54 s on 16 vCPUs (AMD EPYC).", "Our DFT code, RPA@r²SCAN dielectric matrix at one q-point with its ground state (80 atoms, 1 k-point, 3,468 empty bands, 100 eV screening cutoff): 5.2 min on 16 vCPUs (Intel Xeon).", "Our DFT code, DD-RSH-CAM single point (80 atoms, 2×2×2 k-mesh): 4.4 min on 16 vCPUs (AMD EPYC).", "Our DFT code, r²SCAN single point (80 atoms, 3×3×3 k-mesh): 8 s on 16 vCPUs (AMD EPYC).", "Our DFT code, HSE06 single point (80 atoms, 2×2×2 k-mesh): 2.9 min on 16 vCPUs (AMD EPYC).", "Our DFT code, r²SCAN single point with band energies (80 atoms, 3×3×3 k-mesh, bands at 4 k-points): 12 s on 16 vCPUs (AMD EPYC).", "Our DFT code, r²SCAN DFPT Γ-point phonons, permittivity and Born charges with their ground state (80 atoms, 3×3×3 k-mesh, further k-points of its own for the field's response): 9.0 min on 16 vCPUs (Intel Xeon).", "pydefect, finite-size charge corrections, 51 runs: 2 to 4 s each on 4 vCPUs, summing to 2.2 min.", "Its runs, timed or not, include those on the perfect crystal, and the semilocal search for the defect's structures."]}}